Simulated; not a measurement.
{"formula": "SrLaMo2O8", "space_group": "I-4", "property": "lattice thermal conductivity", "of": {"temperature_K": 300}, "method": {"name": "the phonons' Boltzmann equation with three-phonon, four-phonon and isotope scattering but none by spins, and wave-like tunnelling between branches, on forces from r²SCAN+U", "program": "The DFT code, phono3py 4.13 and FourPhonon 1.3, with our own scripts for the force constants", "known_error": "In our test of r²SCAN near 300 K on 44 crystals that are bonded in three dimensions, it lay typically 13% above single crystals' measured values and 50% above polycrystals', and one in ten was off by a factor of 2. None of those was a metal or a magnet, or held hydrogen."}, "notes": ["The crystal is taken as perfectly ordered, and any mixing of its elements on one kind of site, as in a solid solution, would usually lower the conductivity, and greatly if their masses differ widely.", "The conductivity is a mean over directions, for the perfect lattice as it is at 0 K, whether or not that survives to this temperature.", "The force constants were fitted to the forces in 54 randomly displaced supercells, with Born charges found by perturbation theory with PBEsol+U, on the crystal as relaxed in that, with a U of 4.38 eV on Mo.", "The strongest bonds set the cubic forces' share, which says little of a loosely held atom.", "The carriers' medians are weighted by the heat that each mode carries, and that of the free path needn't be the product of the other two. These medians follow whichever modes still carry the heat, so more scattering can raise them.", "Branches are counted from the lowest at each wavevector.", "The phonons' mesh has 810 wavevectors, and a listed mode's share of the heat is that of all its equivalent wavevectors together. The modes nearest Γ also stand for the longer waves that the mesh misses, so their shares, and those of the lowest frequencies, depend on the mesh.", "Tunnelling between branches is in the conductivity, and is left out of the shares of the heat and of the medians.", "An element's sites are numbered in the order in which the structure lists them.", "The heat capacity and the diffusivity too are the vibrations' alone.", "Wavevectors q are in the reciprocal axes of the conventional cell.", "The remaining notes are on the crystal's structure and ground state.", "The gap in r²SCAN+U may be too narrow, but a U on Mo or W can also open a gap in a crystal that is really a metal.", "r²SCAN+U can choose the wrong magnetic order, or give one to a crystal that really has none.", "A U can give moments to a compound with one d electron that really has none, as it does the metal SrVO₃, and VO₂, whose ions really pair."], "caution": "Some of these results are doubtful; see the notes after them.", "structure": {"cell": {"a": 5.398, "c": 11.857}, "sites": [["Sr", "2a", 0, 0, 0], ["La", "2c", 0, 0.5, 0.25], ["Mo", "2b", 0, 0, 0.5], ["Mo", "2d", 0, 0.5, 0.75], ["O", "8g", 0.1452, 0.2345, 0.4184], ["O", "8g", 0.1585, 0.7513, 0.8269]], "relaxed_in": "r²SCAN+U (U = 2.7 eV on Mo)", "starting_structure": "a calculated one from the Alexandria database"}, "values": {"conductivity_W_per_m_K": 3.1, "conductivity_by_axis_W_per_m_K": {"a": 3.3, "b": 3.3, "c": 2.7}, "isotopically_pure_conductivity_W_per_m_K": 3.1, "conductivity_in_100_nm_grains_W_per_m_K": 2.4, "conductivity_by_axis_within_one_100_nm_grain_W_per_m_K": {"a": 2.5, "b": 2.5, "c": 2.1}, "frequency_below_which_heat_is_carried_in_100_nm_grains_cm-1": {"50%": 62, "90%": 201}, "percent_of_heat_by_the_lowest_three_branches_in_100_nm_grains": 69, "lattice_thermal_diffusivity_mm2_per_s": 1.4, "isochoric_heat_capacity_MJ_per_m3_K": 2.24, "heat_carriers": {"median_free_path_nm": 23, "median_speed_km_per_s": 2.6, "median_lifetime_ps": 6.4, "percent_of_heat_capacity_that_carries_half_the_heat": 0.84}, "frequency_below_which_heat_is_carried_cm-1": {"50%": 52, "90%": 159}, "percent_of_heat_by_frequency_cm-1": {"0 to 25": 18, "25 to 50": 30, "50 to 75": 22, "75 to 100": 9, "100 to 125": 6, "125 to 150": 4, "150 to 175": 2, "175 to 200": 1, "200 to 225": 1, "225 to 250": 1, "over 250": 5}, "percent_of_heat_by_branch": {"1": 26, "2": 28, "3": 23, "4": 2, "5": 2, "6": 3, "7 to 36": 16}, "modes_that_carry_the_most_heat": [{"branch": 2, "at": "q = (1/9, 0, 0)", "equivalent_wavevectors": 4, "frequency_cm-1": 20, "speed_km_per_s": 4.0, "lifetime_ps": 36, "percent_of_heat": 4.9}, {"branch": 3, "at": "q = (1/9, 0, 0)", "equivalent_wavevectors": 4, "frequency_cm-1": 38, "speed_km_per_s": 5.6, "lifetime_ps": 18, "percent_of_heat": 4.8}, {"branch": 3, "at": "q = (1/9, 0, 1/5)", "equivalent_wavevectors": 8, "frequency_cm-1": 44, "speed_km_per_s": 5.0, "lifetime_ps": 11, "percent_of_heat": 3.9}, {"branch": 1, "at": "q = (1/9, 1/9, 0)", "equivalent_wavevectors": 4, "frequency_cm-1": 22, "speed_km_per_s": 3.7, "lifetime_ps": 32, "percent_of_heat": 3.1}, {"branch": 1, "at": "q = (1/9, 0, 1/5)", "equivalent_wavevectors": 8, "frequency_cm-1": 23, "speed_km_per_s": 2.8, "lifetime_ps": 28, "percent_of_heat": 2.9}, {"branch": 2, "at": "q = (1/9, 0, 1/5)", "equivalent_wavevectors": 8, "frequency_cm-1": 27, "speed_km_per_s": 3.0, "lifetime_ps": 23, "percent_of_heat": 2.9}, {"branch": 3, "at": "q = (0, 0, 1/5)", "equivalent_wavevectors": 2, "frequency_cm-1": 27, "speed_km_per_s": 4.8, "lifetime_ps": 37, "percent_of_heat": 2.7}, {"branch": 1, "at": "q = (1/9, 0, 0)", "equivalent_wavevectors": 4, "frequency_cm-1": 17, "speed_km_per_s": 2.6, "lifetime_ps": 36, "percent_of_heat": 2.0}], "heat_capacity_weighted_anharmonic_linewidth_percent_of_frequency": 2.4, "cubic_forces_at_classical_thermal_displacements_percent_of_harmonic": 16, "four_phonon_percent_of_heat_carrying_phonons_scattering": 4, "tunnelling_percent_of_conductivity": 10}, "ground_state": {"method": "r²SCAN+U", "program": "dft", "energy_above_hull_meV_per_atom": 30, "magnetic_order": "antiferromagnetic"}, "notes_on_the_results": {"notes": ["Those differ slightly, which adds to the error of any difference between the runs, and can by itself fail a check.", "The forces are those of the antiferromagnetic state that was calculated, at 0 K. Its spins or orbitals then have less symmetry than the crystal, so the fit averages the force constants over their domains, and misses the harmonic forces by 1.9%. Heat that the spins carry is left out, and so is their scattering of phonons. That scattering would lower the lattice's part, above all where the spins are disordered. In our test at 300 K, MnF₂, MnO and MnTe, and NiO and Fe₂O₃ with a U, came out at 0.7 to 1.4 times their measured conductivities, but Cr₂O₃ at 3.4 times.", "The conductivity would be 4% higher without four-phonon scattering, and unchanged in the relaxation-time approximation.", "Our own correction for the longest sound waves, which phono3py's mesh samples poorly, gives 13% of the conductivity.", "The grains' walls are taken to scatter every phonon. The conductivity in grains includes 0.32 W/(m K) of tunnelling, which was calculated again with the walls' scattering added to the modes' widths. The values by axis within one grain include tunnelling.", "Tunnelling isn't calculated again for the mean values without four-phonon scattering and with one isotope of each element, but is held at 0.32 W/(m K).", "By the fitted force constants, the lowest optical mode at Γ is 88 cm⁻¹, moving the atoms mostly along c, with 68% of its kinetic energy on Mo (42% on Mo2 and 26% on Mo1) and 18% on O (10% on O1); and the lowest mode of the waves that double the cell, at q = (1/2, 0, 1/2), is 56 cm⁻¹, with 44% of its kinetic energy on Mo (26% on Mo2 and 18% on Mo1), 24% on O (14% on O1 and 10% on O2), 21% on La and 11% on Sr. A mode can be low because its atoms are heavy, so these shares needn't show which atom is held most loosely.", "A separate calculation of its harmonic spectrum, by frozen waves, found no imaginary mode at its own wavevectors."]}, "run_times": {"this_property": ["Drawing of randomly displaced supercells: 2 s on 4 vCPUs (AMD EPYC).", "r²SCAN+U single point, 49 runs (spin-polarised): from 36 s (72 atoms, 2×2×2 k-mesh) to 12 min (120 atoms, 4 k-points) on 16 vCPUs (AMD EPYC), summing to 1.7 h.", "r²SCAN+U single point, 12 runs (spin-polarised): from 4.4 min (96 atoms, 6 k-points) to 16 min (120 atoms, 2×2×2 k-mesh) on 16 vCPUs (AMD EPYC), summing to 1.7 h.", "r²SCAN+U single point (96 atoms, 6 k-points, spin-polarised): 20 min on 32 vCPUs (Intel Xeon).", "PBEsol+U single point, 4 runs (24 atoms, spin-polarised): from 16 s (18 k-points, light settings) to 49 s (30 k-points) on 4 vCPUs (AMD EPYC), summing to 1.8 min.", "PBEsol+U single point (24 atoms, 126 k-points, spin-polarised): 50 s on 16 vCPUs (AMD EPYC).", "PBEsol+U search for the lowest filling of the orbitals, 2 runs (24 atoms, spin-polarised, light settings): 14 s (12 k-points) and 2.4 min (8 k-points) on 4 vCPUs (AMD EPYC).", "PBEsol+U relaxation (24 atoms, 30 k-points, spin-polarised, 8 steps): 29 s on 16 vCPUs (AMD EPYC).", "PBEsol+U single point with band energies, 2 runs (24 atoms, 126 k-points, spin-polarised): 39 s (bands at 29 k-points) and 71 s (bands at 115 k-points) on 16 vCPUs (AMD EPYC).", "PBEsol+U DFPT permittivity and Born charges with their ground state (24 atoms, 80 k-points, further k-points of its own for the field's response, spin-polarised): 2.4 min on 16 vCPUs (AMD EPYC).", "phono3py and FourPhonon, phonon Boltzmann transport with three-phonon scattering and randomly sampled four-phonon processes, after a fit of force constants to given forces (12 atoms, 810 three-phonon q-points): 3.7 min on 16 vCPUs (AMD EPYC).", "Together these used 68 vCPU-hours."]}}